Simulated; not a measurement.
{"formula": "Si2ON2", "space_group": "Cmc2_1", "property": "a dopant's or impurity's charge states, levels and formation energy", "of": {"defect": "P on N's site"}, "series": ["Guests on N's site in Si2ON2 (Cmc2_1)", "P on N's site in different crystals"], "results": {"r²SCAN": {"method": {"name": "r²SCAN supercell at one k-point, searched from several starting structures in PBEsol, corrected for its size, and set against HSE06's band edges, with the energies of the states that are stable or nearly so from a larger supercell of 160 atoms", "program": "VASP 6.6.1 for the supercells and the alignment of the band edges, and our DFT code for the host's permittivities, gap in HSE06 and competing phases, with our own scripts for the search, the relaxations and the size correction", "known_error": "As it's run here, against 16 measured levels of s and p elements on a site (12 in Si or Ge), this method was 0.09 eV off on average, or 7% of the gap (34% at worst), where guessing mid-gap is 31% off. That passed our mark. It gave no value for 2 more. The tests of the method as it's run here weren't blind: the calculation, and our rules for which values count, were refined after results on those cases had been seen, though nothing was fitted to them. Formation energies were checked only for 8 interstitial 3d metals in Si, and were 0.43 eV (16%) from measured ones on average, and mostly too low.", "formation_energies": "They are VASP's, all lowered by 0.14 eV, which is our DFT code's difference from it on single points at a charge of 0, each with its own elements. That is because VASP's PAW files here are lighter."}, "values": {"host_band_gap_in_HSE06_eV": 6.62, "stable_charges": [1, 0, -2], "further_charges_may_be_stable": true, "transition_levels": [{"charges": "+1/0", "above_valence_band_eV": 0.93, "below_conduction_band_eV": 5.69}, {"charges": "0/-2", "above_valence_band_eV": 5.8, "below_conduction_band_eV": 0.82}], "formation_energy_with_fermi_level_at_valence_band_top_eV": {"+2": 1.42, "+1": 1.27, "0": 2.2, "-1": 8.37, "-2": 13.79}, "formation_energy_with_fermi_level_in_mid_gap_eV": 2.2, "growth_for_these_energies": {"favours_the_defect": "most", "chemical_potentials_from_elements_at_0_K_eV": {"P": -0.11, "N": -2.11}, "in_equilibrium_with": ["solid SiP₂ from the Materials Project", "solid SiP from the Materials Project", "solid SiO₂ from the Materials Project"]}, "unpaired_electrons": {"+1": 1, "0": 0, "-2": 0}, "capture_of_a_carrier": {"charge_before": -2, "captures": "hole", "zero_phonon_line_eV": 5.43, "relaxation_energy_eV": 2.76, "mean_phonon_energy_meV": null, "huang_rhys_factor": null, "classical_barrier_to_nonradiative_capture_eV": null, "emission_peak_if_radiative_eV": 2.67, "emission_width_at_300_K_eV": null}}, "bader_charges": {"method": "Bader's partition of r²SCAN's density in our DFT code, on VASP's structures and spins, in units of e. They are usually much smaller than formal charges.", "by_the_cell's_charge": {"+1": {"guest": -1.52, "atom_that_it_replaces": -2.41, "nearest_neighbours": [{"element": "Si", "count": 3, "mean_charge": 3.16, "in_the_perfect_crystal": 3.26}]}, "0": {"guest": -2.01, "atom_that_it_replaces": -2.41, "nearest_neighbours": [{"element": "Si", "count": 3, "mean_charge": 3.11, "in_the_perfect_crystal": 3.26}]}, "−2": {"guest": -1.83, "atom_that_it_replaces": -2.41, "nearest_neighbours": [{"element": "Si", "count": 2, "mean_charge": 3.0, "in_the_perfect_crystal": 3.26}]}, "−4": {"guest": -1.81, "atom_that_it_replaces": -2.41, "nearest_neighbours": [{"element": "Si", "count": 2, "mean_charge": 2.46, "in_the_perfect_crystal": 3.26}]}}}, "second_code": {"method": "Our DFT code repeated the stable states in r²SCAN as single points on VASP's structures and spins, with its own PAW files and its own energies of the elements. It then searched each for a lower electronic state, with the spin free and the atoms held. The structures, the band edges, any change in a larger supercell and any hydrogen-like estimate are taken from the first calculation, so those aren't checked.", "levels_above_valence_band": {"(+1/0)": {"VASP_eV": 0.93, "dft_eV": 0.94, "difference_as_percent_of_the_gap": 0.2}, "(0/−2)": {"VASP_eV": 5.8, "dft_eV": 5.8, "difference_as_percent_of_the_gap": 0.0}}, "formation_energy_from_the_elements_in_mid_gap": {"VASP_eV": 4.34, "dft_eV": 4.2, "difference_as_percent": -3.3}, "search_by_charge": {"+1": "It found no state more than 0.05 eV lower.", "0": "It found no state more than 0.05 eV lower.", "−2": "It found no state more than 0.05 eV lower.", "−4": "It found no state more than 0.05 eV lower."}}, "g0w0": {"method": "Our DFT code ran G₀W₀ from r²SCAN, without spin–orbit coupling, on the host's own cell, with a k-mesh of 3×3×3, and on the defect's closed shells, with the supercell's 80 sites and one k-point. A closed shell's quasiparticle gives the level with the atoms held, and our own code corrects that for the cell's size, taking its charge as a point. VASP's energy of the relaxation that follows is added where an electron leaves, and subtracted where one arrives. A level that takes several electrons at once is the mean of its steps. These levels weren't converged in the cell's size or checked against measurements, and a d or f level can depend strongly on the functional from which G₀W₀ starts.", "host's_gap_eV": 7.62, "levels": {"(+1/0)": {"r²SCAN's_level_as_percent_of_HSE06's_gap": 14, "G₀W₀'s_level_above_its_valence_band_eV": 1.12, "as_percent_of_its_gap": 15, "steps": [{"from_charge": 0, "to_charge": 1, "G₀W₀'s_level_with_the_atoms_held_eV": 0.5, "r²SCAN's_relaxation_energy_eV": 0.56, "change_in_a_larger_supercell_eV": 0.06}]}, "(0/−2)": {"r²SCAN's_level_as_percent_of_HSE06's_gap": 88, "G₀W₀'s_level_above_its_valence_band_eV": 6.5, "as_percent_of_its_gap": 85, "steps": [{"from_charge": 0, "to_charge": -1, "G₀W₀'s_level_with_the_atoms_held_eV": 7.99, "r²SCAN's_relaxation_energy_eV": 1.08, "change_in_a_larger_supercell_eV": 0.05}, {"from_charge": -2, "to_charge": -1, "G₀W₀'s_level_with_the_atoms_held_eV": 3.21, "r²SCAN's_relaxation_energy_eV": 2.76, "change_in_a_larger_supercell_eV": 0.08}]}}}}, "HSE06": {"method": {"name": "HSE06 supercell at one k-point, with the atoms relaxed from where r²SCAN left them after a search in PBEsol, and corrected for its size, with r²SCAN's changes of energy in a larger supercell of 160 atoms", "program": "Our DFT code, after the semilocal runs in VASP 6.6.1, with our own scripts for the search, the relaxations and the size correction", "known_error": "As it's run here, against 18 measured levels of s and p elements on a site (13 in Si or Ge), this method was 0.08 eV off on average, or 9% of the gap (36% at worst), and mostly too high, where guessing mid-gap is 32% off. That passed our mark. The tests of the method as it's run here weren't blind: the calculation, and our rules for which values count, were refined after results on those cases had been seen, though nothing was fitted to them."}, "values": {"host_band_gap_eV": 6.6, "stable_charges": null, "transition_levels": [{"charges": "+1/0", "above_valence_band_eV": 0.79, "below_conduction_band_eV": 5.8}, {"charges": "0/-2", "above_valence_band_eV": 5.71, "below_conduction_band_eV": 0.89}, {"charges": "-2/-4", "above_valence_band_eV": null, "below_conduction_band_eV": null}]}}, "DD-RSH-CAM": {"method": {"name": "DD-RSH-CAM supercell at one k-point, with the atoms relaxed from where r²SCAN left them after a search in PBEsol, and corrected for its size, with r²SCAN's changes of energy in a larger supercell of 160 atoms", "program": "Our DFT code, after the semilocal runs in VASP 6.6.1, with our own scripts for the search, the relaxations and the size correction", "known_error": "As it's run here, against 16 measured levels of s and p elements on a site (13 in Si or Ge), this method was 0.10 eV off on average, or 10% of the gap (42% at worst), and mostly too high, where guessing mid-gap is 31% off. That passed our mark. It gave no value for 2 more. The tests of the method as it's run here weren't blind: the calculation, and our rules for which values count, were refined after results on those cases had been seen, though nothing was fitted to them."}, "values": {"host_band_gap_eV": 8.13, "stable_charges": null, "transition_levels": [{"charges": "+2/+1", "above_valence_band_eV": 0.88, "below_conduction_band_eV": 7.25}, {"charges": "+1/0", "above_valence_band_eV": 1.8, "below_conduction_band_eV": 6.32}, {"charges": "0/-2", "above_valence_band_eV": 6.86, "below_conduction_band_eV": 1.26}, {"charges": "-2/-4", "above_valence_band_eV": null, "below_conduction_band_eV": null}], "capture_of_a_carrier": {"charge_before": 1, "captures": "electron", "zero_phonon_line_eV": 6.32, "relaxation_energy_eV": 1.11, "mean_phonon_energy_meV": 77, "huang_rhys_factor": 14.4, "classical_barrier_to_nonradiative_capture_eV": 6.1, "emission_peak_if_radiative_eV": 5.21, "emission_width_at_300_K_eV": 0.73}}}}, "agreement": "This defect has no settled list of stable charges in HSE06 or DD-RSH-CAM, so the functionals aren't compared on those, or on whether it has donor or acceptor levels. Of the levels that can be compared, (+1/0) differs most: r²SCAN, HSE06 and DD-RSH-CAM put it 14%, 12% and 22% of the way up their gaps, and differ by 10% of the gap. Levels that aren't settled in HSE06 and DD-RSH-CAM are left out of this comparison, and may differ more. These results aren't independent: the hybrids start from r²SCAN's structures and spins, or from each other's, and try no other charge, and r²SCAN takes HSE06's band edges.", "formation_energy_from_the_elements_in_mid_gap": {"about": "The guest comes from its element at 0 K, and any atom that it replaces returns to its own, so no compound limits their chemical potentials. The Fermi level is in the middle of HSE06's gap, and each method has its own lowest charge there. The elements have r²SCAN's structures and magnetic orders in each method, but for weak moments and moves worth under 0.05 eV, and any change that r²SCAN found in a larger supercell is added in each. Unless it's noted otherwise, the r²SCAN and rev-vdW-DF2 values are VASP's, shifted by our DFT code's difference from it on single points in r²SCAN. The HSE06 value comes from the same code and supercells as its levels, with no dispersion forces. The rev-vdW-DF2 value comes from single points in VASP on r²SCAN's structures and spins, at each charge within 0.5 eV of the lowest in r²SCAN. HSE06's and rev-vdW-DF2's formation energies haven't been checked against measurements.", "r²SCAN": {"program": "VASP, shifted towards our DFT code", "charge": 0, "energy_eV": 4.2}, "HSE06": {"program": "our DFT code", "charge": 0, "energy_eV": 4.09, "by_charge_with_fermi_level_at_valence_band_top_eV": {"+1": 3.3, "0": 4.09, "−2": 15.51}}, "rev-vdW-DF2": {"program": "VASP, shifted towards our DFT code", "charge": 0, "energy_eV": 3.88}, "agreement": {"on_the_sign": "they agree", "spread_eV": 0.32, "spread_as_percent_of_the_mean_size": 8}}, "explaining_quantities": {"about": "These are for the first supercell, and the charges that came out stable, except those whose energy is only an estimate. Each functional relaxes from the last one's structure, and stops once it's predicted to gain under 8 meV more (16 in r²SCAN, after its first step), so distances may be a few hundredths of an Å off its own minimum, or still the last one's. One k-point can split bonds that should be equal, by as much as 6% for a soft centre in a narrow gap, and so a splitting of that size doesn't show a real distortion. A guest's move off its site may be false too. Orbitals are Kohn–Sham ones at the supercell's one k-point, which misses the band edges, and count from that functional's own valence-band top with no correction for the cell's charge, so they aren't transition levels. The nearest atoms needn't all be bonded.", "host_band_edges_on_r²SCAN's_structure_with_the_mean_potentials_aligned": {"r²SCAN": {"valence_band_top_eV": 0.0, "conduction_band_bottom_eV": 5.63}, "HSE06": {"valence_band_top_eV": -0.72, "conduction_band_bottom_eV": 5.9}}, "host_static_permittivity_in_r²SCAN_principal_values": [5.4, 6.1, 6.5], "r²SCAN": {"moments_and_shares": "within VASP's atomic spheres", "nearest_atoms_of_the_replaced_atom_Å": {"Si": [1.72, 1.72, 1.73]}, "by_charge": {"+1": {"nearest_atoms_Å": {"Si": [2.13, 2.17, 2.18]}, "guest_off_its_site_Å": 0.69, "largest_move_of_a_host_atom_Å": 0.49, "the_cell's_moment_μB": 1, "moment_on_the_guest_μB": 0.37, "highest_filled_orbital": {"eV": -0.19, "percent_on_the_guest": 1}, "lowest_empty_orbital": {"eV": 0.81, "percent_on_the_guest": 59}}, "0": {"nearest_atoms_Å": {"Si": [2.1, 2.14, 2.15]}, "guest_off_its_site_Å": 0.91, "largest_move_of_a_host_atom_Å": 0.45, "the_cell's_moment_μB": 0, "highest_filled_orbital": {"eV": 0.33, "percent_on_the_guest": 47}, "lowest_empty_orbital": {"eV": 5.94, "percent_on_the_guest": 4}}, "-2": {"nearest_atoms_Å": {"Si": [2.1, 2.21], "N": [2.89]}, "guest_off_its_site_Å": 2.3, "largest_move_of_a_host_atom_Å": 1.98, "the_cell's_moment_μB": 0, "highest_filled_orbital": {"eV": 1.63, "percent_on_the_guest": 65}, "lowest_empty_orbital": {"eV": 4.85, "percent_on_the_guest": 1}}, "-4": {"is_settled": false, "nearest_atoms_Å": {"Si": [2.14, 2.17], "N": [2.8]}, "guest_off_its_site_Å": 2.38, "largest_move_of_a_host_atom_Å": 2.17, "the_cell's_moment_μB": 0, "highest_filled_orbital": {"eV": 2.59, "percent_on_the_guest": 15}, "lowest_empty_orbital": {"eV": 4.87, "percent_on_the_guest": 4}}}}, "HSE06": {"moments_and_shares": "Hirshfeld's and Voronoi's, in our DFT code", "nearest_atoms_of_the_replaced_atom_Å": {"Si": [1.72, 1.72, 1.73]}, "by_charge": {"+1": {"is_settled": false, "nearest_atoms_Å": {"Si": [2.13, 2.16, 2.17]}, "guest_off_its_site_Å": 0.64, "largest_move_of_a_host_atom_Å": 0.48, "the_cell's_moment_μB": 1, "moment_on_the_guest_μB": 0.65, "highest_filled_orbital": {"eV": -0.21, "percent_on_the_guest": 1}, "lowest_empty_orbital": {"eV": 1.73, "percent_on_the_guest": 62}}, "0": {"is_settled": false, "nearest_atoms_Å": {"Si": [2.12, 2.14, 2.15]}, "guest_off_its_site_Å": 0.94, "largest_move_of_a_host_atom_Å": 0.44, "the_cell's_moment_μB": 0, "highest_filled_orbital": {"eV": 0.42, "percent_on_the_guest": 49}, "lowest_empty_orbital": {"eV": 6.84, "percent_on_the_guest": 15}}, "-2": {"is_settled": false, "nearest_atoms_Å": {"Si": [2.1, 2.21], "N": [2.91]}, "guest_off_its_site_Å": 2.28, "largest_move_of_a_host_atom_Å": 1.98, "the_cell's_moment_μB": 0, "highest_filled_orbital": {"eV": 1.83, "percent_on_the_guest": 60}, "lowest_empty_orbital": {"eV": 5.74, "percent_on_the_guest": 5}}, "-4": {"is_settled": false, "nearest_atoms_Å": {"Si": [2.13, 2.17], "N": [2.8]}, "guest_off_its_site_Å": 2.37, "largest_move_of_a_host_atom_Å": 2.16, "the_cell's_moment_μB": 0, "highest_filled_orbital": {"eV": 2.82, "percent_on_the_guest": 18}, "lowest_empty_orbital": {"eV": 5.75, "percent_on_the_guest": 8}}}}, "DD-RSH-CAM": {"moments_and_shares": "Hirshfeld's and Voronoi's, in our DFT code", "nearest_atoms_of_the_replaced_atom_Å": {"Si": [1.72, 1.72, 1.73]}, "by_charge": {"+2": {"is_settled": false, "nearest_atoms_Å": {"N": [1.94], "Si": [2.15, 2.2]}, "guest_off_its_site_Å": 1.39, "largest_move_of_a_host_atom_Å": 0.52, "the_cell's_moment_μB": 0, "highest_filled_orbital": {"eV": -0.12, "percent_on_the_guest": 40}, "lowest_empty_orbital": {"eV": 5.71, "percent_on_the_guest": 29}}, "+1": {"is_settled": false, "nearest_atoms_Å": {"Si": [2.12, 2.15, 2.17]}, "guest_off_its_site_Å": 0.57, "largest_move_of_a_host_atom_Å": 0.49, "the_cell's_moment_μB": 1, "moment_on_the_guest_μB": 0.68, "highest_filled_orbital": {"eV": -0.23, "percent_on_the_guest": 2}, "lowest_empty_orbital": {"eV": 3.5, "percent_on_the_guest": 64}}, "0": {"is_settled": false, "nearest_atoms_Å": {"Si": [2.11, 2.13, 2.15]}, "guest_off_its_site_Å": 0.93, "largest_move_of_a_host_atom_Å": 0.46, "the_cell's_moment_μB": 0, "highest_filled_orbital": {"eV": 0.66, "percent_on_the_guest": 55}, "lowest_empty_orbital": {"eV": 8.49, "percent_on_the_guest": 9}}, "-2": {"is_settled": false, "nearest_atoms_Å": {"Si": [2.09, 2.2], "N": [2.89]}, "guest_off_its_site_Å": 2.27, "largest_move_of_a_host_atom_Å": 1.89, "the_cell's_moment_μB": 0, "highest_filled_orbital": {"eV": 2.22, "percent_on_the_guest": 63}, "lowest_empty_orbital": {"eV": 7.49, "percent_on_the_guest": 5}}, "-4": {"is_settled": false, "nearest_atoms_Å": {"Si": [2.14, 2.17], "N": [2.78]}, "guest_off_its_site_Å": 2.34, "largest_move_of_a_host_atom_Å": 2.03, "the_cell's_moment_μB": 0, "highest_filled_orbital": {"eV": 3.23, "percent_on_the_guest": 19}, "lowest_empty_orbital": {"eV": 7.43, "percent_on_the_guest": 7}}}}}, "structure": {"host": {"relaxed_in": "r²SCAN", "relaxed_by": "our DFT code", "cell": {"a": 8.885, "b": 5.501, "c": 4.856}, "sites": [["Si", "8b", 0.1768, 0.1507, 0], ["O", "4a", 0, 0.2111, 0.0515], ["N", "8b", 0.2182, 0.1241, 0.6551]], "starting_structure": "a measured one from the Crystallography Open Database"}, "defect_in_r²SCAN": {"supercell_vectors_Å": [[8.885, -5.501, 0.0], [-8.885, -5.501, 0.0], [0.0, -5.501, -9.712]], "the_16_nearest_atoms_from_the_guest_by_charge_Å": {"+1": [["Si", 0.06, 0.01, 2.13], ["Si", 1.65, 1.2, -0.74], ["Si", 0.07, -2.03, -0.79], ["O", -1.48, 0.29, 2.52], ["N", 0.61, -1.63, -2.36], ["O", -1.45, -2.51, -0.5], ["N", 1.24, 1.2, -2.39], ["N", 1.31, 2.65, 0.11], ["O", -1.28, 0.23, -2.75], ["N", 0.58, -1.56, 2.59], ["Si", 0.28, -0.08, -3.07], ["N", 1.16, 1.21, 2.6], ["N", -3.13, -0.27, 0.2], ["O", 3.09, 0.59, -0.35], ["N", 1.19, -2.95, 0.12], ["Si", -2.95, -1.84, -0.59]], "0": [["Si", 0.25, -0.16, 2.08], ["Si", 1.78, 1.0, -0.64], ["Si", 0.26, -2.03, -0.65], ["O", -1.3, 0.07, 2.57], ["O", -1.26, -2.61, -0.41], ["N", 1.44, 1.05, -2.33], ["N", 1.52, 2.52, 0.17], ["N", 0.78, -1.75, -2.28], ["O", -1.12, 0.11, -2.81], ["Si", 0.46, -0.21, -3.01], ["N", -3.06, -0.45, 0.29], ["N", 1.3, 1.06, 2.66], ["N", 0.77, -1.7, 2.65], ["O", 3.26, 0.44, -0.28], ["N", 1.35, -3.07, 0.19], ["Si", -2.79, -0.27, 1.99]], "-2": [["Si", -0.85, 1.65, -0.98], ["Si", 1.75, 1.16, -0.67], ["N", 2.89, -0.07, 0.07], ["O", 0.48, 2.56, -1.39], ["Si", -2.61, -1.41, -0.56], ["Si", -2.63, -0.01, 1.53], ["O", 0.23, -2.47, 2.06], ["N", -1.79, 2.72, 0.02], ["N", -1.75, -2.79, 0.08], ["N", -1.83, 1.3, 2.44], ["N", -1.7, 1.47, -2.49], ["N", -2.22, -1.31, -2.29], ["N", 2.17, 1.27, -2.37], ["Si", -1.34, -2.7, 1.74], ["Si", -1.37, 2.78, 1.68], ["N", 2.41, 2.58, 0.18]], "-4, not settled": [["Si", -1.69, 0.93, -0.93], ["Si", 1.47, 1.31, -0.91], ["N", 2.79, -0.07, -0.06], ["Si", -2.64, -1.21, -0.68], ["O", 0.48, 2.59, -1.65], ["Si", -2.74, -0.2, 1.58], ["N", -2.02, 2.46, -0.05], ["O", 0.12, -2.55, 1.98], ["N", -1.92, 1.15, 2.42], ["Si", -1.47, 2.57, 1.57], ["N", -1.86, -2.81, -0.02], ["N", -1.67, 1.26, -2.64], ["Si", 3.04, 0.01, 1.6], ["O", 0.12, 2.95, 1.76], ["Si", 2.98, -1.58, -0.78], ["N", 2.32, 2.59, 0.05]]}}}, "notes": {"on all the methods": ["Charges from +2 to −4 were calculated, in a supercell of 80 atoms whose images lie 10.4 Å apart. There, at one mean-value k-point, away from Γ, VASP relaxed 116 defect structures with PBEsol, and then, with r²SCAN, the best at each charge that the defect held. A relaxation stops, often at its first step in the second functional, once it is predicted to gain under 4 meV more in the first or 8 meV in the second (16 after its first step), and that gain is counted. One that runs out of steps may have up to 50 meV left. The size correction (after Kumagai and Oba) uses a static permittivity of 5.4 to 6.5 by axis. Of the structures in PBEsol, 64 began from random distortions, at charges of +2, +1, 0, −1, −2 and −3, and one of these came to no usable end. Where PBEsol left other forms near the best there, the lowest few were relaxed in r²SCAN too. Last, eleven in PBEsol began from the best structure of a nearby charge, which led to a lower state at a charge of −4. That stage, with its finds carried to nearby charges, lowered the first supercell's own state by 1.39 eV at −4.", "At a charge of −2 and −4 it has moved so far that it is really an interstitial beside a vacancy.", "An electron that might trap itself beside it wasn't sought.", "Only the nearest neighbours are listed, so longer bonds may be left out.", "Every value leaves out spin–orbit coupling, which in r²SCAN hardly changes the host's gap.", "The host was relaxed with its symmetry kept. On a coarser k-mesh that both codes took, VASP's gap with the supercell's PAW files differs from our DFT code's in HSE06 by +0.005 eV (+0.1%), and in DD-RSH-CAM by +0.015 eV (+0.2%).", "DD-RSH-CAM's share of exact exchange comes from the electronic permittivity in r²SCAN, and wasn't made self-consistent. Fitted to the screening in the random-phase approximation on r²SCAN's bands, its inverse range is 1.41 Å⁻¹.", "The search can still miss a lower structure. In 91 settled defects of a random sample, twelve further random starting structures at each charge that they held lowered the least energy at some Fermi level by over 0.1 eV in 11, in r²SCAN's first supercell. The median of those falls was 0.4 eV (17% of the gap), and the largest 1.9 eV. Counting unstable charges too, 27 of 424 states fell by over 0.1 eV. This record's values include no such further random structures.", "To scale any error here, 0.1 eV is 1.5% of this crystal's gap in HSE06. The tests and other runs of ours that the methods' notes cite mostly used earlier builds of the programs."], "on r²SCAN": ["Aligned by the mean electrostatic potential, HSE06's valence-band top lies 0.72 eV below r²SCAN's, and its conduction-band bottom 0.27 eV above r²SCAN's, whose gap is 5.63 eV with the supercell's settings. Unless it is said below, a deep level stays put while those edges move, so its depth changes by that edge's shift.", "With r²SCAN, VASP also relaxed the states that are stable or nearly so in a larger supercell, of 160 atoms whose images lie 13.2 Å apart, and corrected them likewise. That changed their energies by −0.18 eV at +2, −0.09 eV at +1, −0.03 eV at 0, +0.02 eV at −1, +0.10 eV at −2, +0.09 eV at −3 and +0.52 eV at −4. The results include those changes, while the structures and the relaxation that follows a capture are the first cell's. Any other charge takes the change of the nearest one that was repeated. Counting from the valence-band top, the first cell alone gave (+1/0) at 0.87 eV; (0/−2) at 5.73 eV; (−2/−4) at 6.18 eV. Not all of that is settled. A still larger cell might move (−2/−4) by up to as much again, either way.", "The level (0/−2) takes more than one electron at once (negative U), and there the charge −1 lies 0.37 eV higher.", "At a charge of 0, it has 3 Si at 2.10 to 2.15 Å, where N had 3 Si at 1.72 Å, and lies 0.9 Å off the site. At a charge of +1, with one unpaired electron and 64% of the atoms' spin on one P, it has 3 Si at 2.13 to 2.18 Å, where N had 3 Si at 1.72 Å, and lies 0.7 Å off the site. At a charge of −2, it has 2 Si at 2.10 to 2.21 Å, where N had 3 Si at 1.72 Å (of which 2 Si are now 3.02 to 3.04 Å away), and lies 2.3 Å off the site, and one O atom has moved 2.0 Å away from the defect's site. At a charge of −4, it has 2 Si at 2.14 to 2.17 Å, where N had 3 Si at 1.72 Å (of which 2 Si are now 2.98 to 3.17 Å away), and lies 2.4 Å off the site, and one O atom has moved 2.2 Å away from the defect's site.", "At a charge of +2 it or the atoms near it can rearrange, but the best such structure that was found misses being stable by 0.15 eV where it comes nearest: it has 1 N at 2.00 Å and 2 Si at 2.21 Å, where N had 3 Si at 1.72 Å (of which 1 Si is now 2.80 Å away), and lies 1.3 Å off the site.", "At a charge of −2 the defect can capture a hole from the valence-band top, which frees 5.43 eV. The atoms then rearrange, by 21.2 amu^½ Å in mass-weighted distance, and give 2.76 eV to phonons, so the emission peaks at 2.67 eV. Of that relaxation, 0.13 eV is the correction for the cell's size, mostly for the ions' polarisation beyond it. The motion and its forces are only those within the cell. An atom moves by 1.5 Å or more, even to the nearest copy of the final structure. Any error in HSE06's gap passes into these energies. So this capture's relaxation probably includes a step from one well to another, which one pair of parabolas doesn't describe, and no phonon energy, Huang–Rhys factor, barrier or width is given. This capture is at the level (−1/−2), 5.43 eV above the valence-band top and 1.19 eV below the conduction-band bottom. That isn't among the levels above, since the state at a charge of −1 misses being stable by 0.37 eV where it comes nearest. In that state, with one unpaired electron and 77% of the atoms' spin on two Si, one O and one N, it has 3 Si at 2.11 to 2.21 Å, where N had 3 Si at 1.72 Å, and lies 1.0 Å off the site, and one O atom has moved 0.8 Å away from the defect's site. The hole is taken from its band's edge, though by this method it first traps itself in this crystal, by 0.26 eV, which would lower the zero-phonon line by as much. In our tests of an earlier version of this method in GaN, emission peaks were 0.15 to 0.9 eV too low, or 4 to 26% of its gap.", "The search stops at a charge of −4, though the defect may have room for more electrons. So a level may be missing, and the formation energy too high where the Fermi level is high.", "At a charge of −4, but for the move of the conduction-band bottom to HSE06's, electrons are bound hardly more deeply than in the perfect crystal, if at all, and may lie on the host. So that charge isn't counted. Whether a charge more negative than −2 is stable isn't known, since that turns on an energy that this method can't give.", "These numbers aren't settled, and are only for information. With the Fermi level at the valence-band top, the formation energy came out at 20.21 eV at a charge of −3 and 26.58 eV at −4. Counted from the valence-band top, the runs put the level (−2/−4) at 6.39 eV.", "N₂ and O₂ are taken as no richer than at 1000 K and 1 bar, and all else is at 0 K.", "The supercell's shape and volume were held, and the strain around this P reaches its images, so the formation energies may be too high or too low.", "The size correction reaches 1.6 eV in the first supercell, so the energy at a charge of +2 is less sure. HSE06 often makes so wide a gap too narrow, by a few tenths of an eV or, in the widest, by over 2 eV, so levels may lie further from one edge or both than is given, and one just inside the true gap may be missed. The edges' error also passes into the formation energies of charged states, and of those with a shallow or localised carrier.", "The chemical potentials rest on energies at 0 K in r²SCAN, by our DFT code, of the elements, the host and any competing phases, each relaxed within its symmetry and searched for lower magnetic states in small cells. Those phases were picked from lists of known and predicted crystals by earlier calculations and learned potentials' estimates, so one may have been missed. Unmeasured cells that seem to be only the host with a little of the guest weren't counted.", "Between the charges 0 and −2 this P's Bader charge changes by only 0.18 e, so the carriers that make that difference probably lie mostly on the host's atoms.", "Between the charges −2 and −4 this P's Bader charge changes by only 0.02 e, so the carriers that make that difference probably lie mostly on the host's atoms."], "on HSE06": ["Our DFT code then relaxed the perfect cell and seven of the defect's structures in HSE06, on the same lattice. The perfect cell's atoms hardly moved. The valence-band top and the gap of 6.60 eV are HSE06's by our DFT code for the crystal's own cell, whose atoms were relaxed likewise, but on a k-mesh and with its symmetry kept. That narrowed the gap by 0.02 eV.", "The study in r²SCAN has these doubts. At a charge of −4, but for the move of the conduction-band bottom to HSE06's, electrons are bound hardly more deeply than in the perfect crystal, if at all, and may lie on the host. So that charge isn't counted. Whether a charge more negative than −2 is stable isn't known, since that turns on an energy that this method can't give. The hybrid started only from its structures, so a level beside a charge of −4 isn't settled here either.", "At each structure's end our DFT code searched for a lower electronic state, with the net spin free. The atoms were held in that search, so it can miss a state that is lower only once they have moved. For the states that count it found none more than 0.03 eV lower.", "With r²SCAN, VASP also relaxed the states that are stable or nearly so in a larger supercell, of 160 atoms whose images lie 13.2 Å apart, and corrected them likewise. That changed their energies by −0.18 eV at +2, −0.09 eV at +1, −0.03 eV at 0, +0.02 eV at −1, +0.10 eV at −2, +0.09 eV at −3 and +0.52 eV at −4. HSE06 wasn't run in that cell, and its energies at those charges are given the same changes. A still larger cell might move a level by up to as much again, either way. Any other charge takes the change of the nearest one that was repeated.", "As the Fermi level rises through the gap, the defect's charge seems to go from +1 to 0, then −2, then −4. (+1/0) lies 0.79 eV above the valence-band top and 5.80 eV below the conduction-band bottom. (0/−2) lies 5.71 eV above the valence-band top and 0.89 eV below the conduction-band bottom. It takes more than one electron at once (negative U), and there the charge −1 lies 0.49 eV higher. (−2/−4) isn't settled, and came out 6.33 eV above the valence-band top and 0.27 eV below the conduction-band bottom. It takes more than one electron at once (negative U), and there the charge −3 lies 0.11 eV higher.", "Counting from the valence-band top, the study from r²SCAN's energies, in HSE06's gap of 6.62 eV on r²SCAN's structure, has (+1/0) at 0.93 eV; (0/−2) at 5.80 eV; (−2/−4) at 6.39 eV. Not all of that study's levels are settled.", "At a charge of 0, it has 3 Si at 2.12 to 2.15 Å, where N had 3 Si at 1.72 Å, and lies 0.9 Å off the site. At a charge of +1, with one unpaired electron and 65% of the atoms' spin on one P, it has 3 Si at 2.13 to 2.17 Å, where N had 3 Si at 1.72 Å, and lies 0.6 Å off the site. At a charge of −2, it has 2 Si at 2.10 to 2.21 Å, where N had 3 Si at 1.72 Å (of which 2 Si are now 3.02 Å away), and lies 2.3 Å off the site, and one O atom has moved 2.0 Å away from the defect's site. At a charge of −4, it has 2 Si at 2.13 to 2.17 Å, where N had 3 Si at 1.72 Å (of which 2 Si are now 2.99 to 3.16 Å away), and lies 2.4 Å off the site, and one O atom has moved 2.2 Å away from the defect's site.", "At a charge of +2 it can rearrange, but the best such structure that was found misses being stable by 0.03 eV where it comes nearest: it has 1 N at 1.95 Å and 2 Si at 2.17 to 2.21 Å, where N had 3 Si at 1.72 Å (of which 1 Si is now 3.03 Å away), and lies 1.4 Å off the site.", "The defect's own relaxation in HSE06 gained 0.07 eV at +2, 0.03 eV at +1, 0.02 eV at 0, 0.01 eV at −1, 0.01 eV at −2, 0.01 eV at −3 and 0.02 eV at −4.", "The following capture's numbers are only for information, and aren't settled, since one of its two states isn't counted as stable. At a charge of −2 the defect can capture a hole from the valence-band top, which frees 5.22 eV. The atoms then rearrange, by 21.2 amu^½ Å in mass-weighted distance, and give 2.75 eV to phonons, so the emission peaks at 2.47 eV. Of that relaxation, 0.10 eV is the correction for the cell's size, mostly for the ions' polarisation beyond it. The motion and its forces are only those within the cell. An atom moves by 1.5 Å or more, even to the nearest copy of the final structure. Any error in HSE06's gap passes into these energies. So this capture's relaxation probably includes a step from one well to another, which one pair of parabolas doesn't describe, and no phonon energy, Huang–Rhys factor, barrier or width is given. This capture is at the level (−1/−2), 5.22 eV above the valence-band top and 1.38 eV below the conduction-band bottom. That isn't among the levels above, since the state at a charge of −1 misses being stable by 0.49 eV where it comes nearest. In that state, with one unpaired electron and 31% of the atoms' spin on one Si, it has 3 Si at 2.12 to 2.20 Å, where N had 3 Si at 1.72 Å, and lies 1.0 Å off the site, and one O atom has moved 0.8 Å away from the defect's site.", "That near the conduction-band bottom, and at so high a charge, (−2/−4) may not lie in the gap at all, given the error of the correction for the cell's size. The search stops at a charge of −4, though the defect may have room for more electrons. So a level may be missing where the Fermi level is high.", "HSE06 often makes so wide a gap too narrow, by a few tenths of an eV or, in the widest, by over 2 eV, so levels may lie further from one edge or both than is given, and one just inside the true gap may be missed."], "on DD-RSH-CAM": ["Our DFT code then relaxed the perfect cell and seven of the defect's structures in DD-RSH-CAM, on the same lattice. The perfect cell's atoms moved by up to 0.09 Å, which gained 0.27 eV, and the defect's structures were given the same moves beforehand. The valence-band top and the gap of 8.13 eV are DD-RSH-CAM's by our DFT code for the crystal's own cell, whose atoms were relaxed likewise, but on a k-mesh and with its symmetry kept. That narrowed the gap by 0.09 eV. DD-RSH-CAM's share of exact exchange falls from 100% at short range to 31% at long range, which is the inverse of the crystal's electronic permittivity, and is half way between at 0.3 Å.", "The study in r²SCAN has these doubts. At a charge of −4, but for the move of the conduction-band bottom to HSE06's, electrons are bound hardly more deeply than in the perfect crystal, if at all, and may lie on the host. So that charge isn't counted. Whether a charge more negative than −2 is stable isn't known, since that turns on an energy that this method can't give. The hybrid started only from its structures, so a level beside a charge of −4 isn't settled here either.", "At each structure's end our DFT code searched for a lower electronic state, with the net spin free. The atoms were held in that search, so it can miss a state that is lower only once they have moved. For the states that count it found none more than 0.03 eV lower.", "With r²SCAN, VASP also relaxed the states that are stable or nearly so in a larger supercell, of 160 atoms whose images lie 13.2 Å apart, and corrected them likewise. That changed their energies by −0.18 eV at +2, −0.09 eV at +1, −0.03 eV at 0, +0.02 eV at −1, +0.10 eV at −2, +0.09 eV at −3 and +0.52 eV at −4. DD-RSH-CAM wasn't run in that cell, and its energies at those charges are given the same changes. A still larger cell might move a level by up to as much again, either way. Any other charge takes the change of the nearest one that was repeated.", "As the Fermi level rises through the gap, the defect's charge seems to go from +2 to +1, then 0, then −2, then −4. (+2/+1) lies 0.88 eV above the valence-band top and 7.25 eV below the conduction-band bottom. (+1/0) lies 1.80 eV above the valence-band top and 6.32 eV below the conduction-band bottom. (0/−2) lies 6.86 eV above the valence-band top and 1.26 eV below the conduction-band bottom. It takes more than one electron at once (negative U), and there the charge −1 lies 0.56 eV higher. (−2/−4) isn't settled, and came out 7.45 eV above the valence-band top and 0.68 eV below the conduction-band bottom. It takes more than one electron at once (negative U), and there the charge −3 lies 0.12 eV higher.", "Counting from the valence-band top, the study from r²SCAN's energies, in HSE06's gap of 6.6 eV, has (+1/0) at 0.93 eV; (0/−2) at 5.80 eV; (−2/−4) at 6.39 eV. That puts (+1/0) 5.69 eV, (0/−2) 0.82 eV and (−2/−4) 0.22 eV below HSE06's conduction-band bottom. Not all of that study's levels are settled.", "At a charge of 0, it has 3 Si at 2.11 to 2.15 Å, where N had 3 Si at 1.72 Å, and lies 0.9 Å off the site. At a charge of +1, with one unpaired electron and 68% of the atoms' spin on one P, it has 3 Si at 2.12 to 2.17 Å, where N had 3 Si at 1.72 Å, and lies 0.6 Å off the site. At a charge of +2, it has 1 N at 1.94 Å and 2 Si at 2.15 to 2.20 Å, where N had 3 Si at 1.72 Å (of which 1 Si is now 3.11 Å away), and lies 1.4 Å off the site. At a charge of −2, it has 2 Si at 2.09 to 2.20 Å, where N had 3 Si at 1.72 Å (of which 2 Si are now 3.08 Å away), and lies 2.3 Å off the site, and one O atom has moved 1.9 Å away from the defect's site. At a charge of −4, it has 2 Si at 2.14 to 2.17 Å, where N had 3 Si at 1.72 Å (of which 2 Si are now 3.01 to 3.20 Å away), and lies 2.3 Å off the site, and one O atom has moved 2.0 Å away from the defect's site.", "The defect's own relaxation in DD-RSH-CAM gained 0.17 eV at +2, 0.08 eV at +1, 0.04 eV at 0, 0.07 eV at −1, 0.23 eV at −2, 0.24 eV at −3 and 0.30 eV at −4.", "At a charge of +1 the defect can capture an electron from the conduction-band bottom, which frees 6.32 eV. The atoms then move, by 2.7 amu^½ Å in mass-weighted distance, and give 1.11 eV to phonons, so the emission peaks at 5.21 eV. Of that relaxation, 0.30 eV is the correction for the cell's size, mostly for the ions' polarisation beyond it. The motion and its forces are only those within the cell. By the forces that set off that motion, the phonons' mean energy is 77 meV, and so the Huang–Rhys factor is 14. That makes the band 0.69 eV wide at half its height in the cold, and 0.73 eV at 300 K. The two states' parabolas cross 6.1 eV up, which is the classical barrier to capture without light. Any error in DD-RSH-CAM's gap passes into these energies. Stiff modes rule the phonons' mean energy, so the Huang–Rhys factor is a lower bound. This hybrid's light, as it's calculated here, wasn't checked against measurement.", "The search stops at a charge of −4, though the defect may have room for more electrons. So a level may be missing where the Fermi level is high.", "In the study in r²SCAN, the last hole at a charge of +2 is bound hardly more deeply, if at all, than one that traps itself in the perfect crystal, which gains 0.26 eV with its self-interaction avoided. So it may belong or pass to the host, and that charge may not be stable. In our tests on oxides of Zn, Cd or main-group metals, DD-RSH-CAM's gap was usually wider than the measured one, in nine of them by 0.7 eV on average. So this gap may be too wide, and levels may lie nearer one edge or both than is given."]}, "run_times": ["HSE06 single point, with a search for lower states, in our DFT code (80 atoms): 199 s on 8 vCPUs (AMD EPYC).", "HSE06 relaxation, with a search for lower states, in our DFT code, 3 runs (80 atoms): 94 to 1,535 s each on 8 vCPUs (AMD EPYC, Intel Xeon).", "HSE06 band edges of the host in our DFT code (10 atoms): 11 s on 16 vCPUs (AMD EPYC).", "HSE06 relaxation of the host's own cell in our DFT code (10 atoms): 100 s on 8 vCPUs (Intel Xeon).", "HSE06 band edges of the host in our DFT code (10 atoms): 27 s on 8 vCPUs (Intel Xeon).", "HSE06 relaxation, with a search for lower states, in our DFT code, 6 runs (80 atoms): 13 to 33 s each on one H200.", "DD-RSH-CAM single point, with a search for lower states, in our DFT code (80 atoms): 254 s on 8 vCPUs (AMD EPYC).", "DD-RSH-CAM relaxation, with a search for lower states, in our DFT code, 2 runs (80 atoms): 207 to 530 s each on 8 vCPUs (AMD EPYC).", "DD-RSH-CAM band edges of the host in our DFT code (10 atoms): 16 s on 16 vCPUs (AMD EPYC).", "DD-RSH-CAM relaxation of the host's own cell in our DFT code (10 atoms): 52 s on 8 vCPUs (AMD EPYC).", "DD-RSH-CAM band edges of the host in our DFT code (10 atoms): 79 s on 8 vCPUs (Intel Xeon).", "DD-RSH-CAM relaxation, with a search for lower states, in our DFT code, 6 runs (80 atoms): 19 to 36 s each on one H200.", "HSE06 single point, with a search for lower states, in our DFT code (80 atoms): 12 s on one H200.", "DD-RSH-CAM single point, with a search for lower states, in our DFT code (80 atoms): 16 s on one H200.", "HSE06 single point of a reference in our DFT code, 2 runs (2 to 4 atoms): 6 to 20 s each on 8 vCPUs (AMD EPYC).", "r²SCAN single point, with a search for lower states, in our DFT code, 5 runs (80 atoms): 34 to 43 s each on 8 vCPUs (AMD EPYC).", "r²SCAN single point of a reference in our DFT code, 2 runs (2 to 4 atoms): 3 s each on 8 vCPUs (AMD EPYC).", "G₀W₀ of the host in our DFT code (10 atoms): 10 s on 16 vCPUs (AMD EPYC).", "G₀W₀ of a doped supercell in our DFT code, 3 runs (80 atoms): 36 to 266 s each on 16 vCPUs (AMD EPYC, Intel Xeon)."]}